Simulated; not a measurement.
{"formula": "Pd2ZrGa", "space_group": "Fm-3m", "property": "relaxed structure and ground state", "method": {"name": "LDA", "program": "dft", "in_general": "The crystal is relaxed with density functional theory in a plane-wave PAW code, using LDA, the local density approximation, with spin. DFT starts from a learned potential's guess (PET-MAD or PET-OMat) where that lies near the starting structure, and from the starting structure too where the guess goes far. A few collinear magnetic orders are tried wherever a moment survives, and the relaxation keeps the starting symmetry unless such an order lowers it. All this is at 0 K, for perfectly ordered crystals, without zero-point energy, spin–orbit coupling, a Hubbard U or long-range dispersion forces.", "caveats": ["Its PAW files were made for PBE, and in tests two programs' LDA formation energies typically differed by 0.01 eV per atom, and by 0.02 in oxides."]}, "values": {"volume_Å3_per_atom": 15.74, "density_g_per_cm3": 9.86, "formation_energy_eV_per_atom": -0.757, "band_gap_eV": 0.0, "magnetic_order": "none"}, "structure": {"cell": {"a": 6.315}, "sites": [["Pd", "8c", 0.25, 0.25, 0.25], ["Zr", "4a", 0, 0, 0], ["Ga", "4b", 0.5, 0.5, 0.5]], "relaxed_in": "LDA", "starting_structure": "a calculated one from the Materials Cloud three-dimensional crystals database, as copied in the data set Massive Atomic Diversity", "before_relaxation": {"space_group": "Fm-3m", "cell": {"a": 6.366}, "sites": [["Pd", "8c", 0.25, 0.25, 0.25], ["Zr", "4a", 0, 0, 0], ["Ga", "4b", 0.5, 0.5, 0.5]]}}, "notes_on_the_results": {"notes": ["Relaxed Pd₂ZrGa: space group Fm-3m, 4 atoms in the primitive cell, 15.74 Å³ per atom, 9.86 g/cm³", "Neighbours: Pd has 4 Ga at 2.73 Å, 4 Zr at 2.73 Å and 6 Pd at 3.16 Å. Zr has 8 Pd at 2.73 Å and 6 Ga at 3.16 Å. Ga has 8 Pd at 2.73 Å and 6 Zr at 3.16 Å.", "Formation energy: −0.757 eV per atom, from fcc Pd (space group Fm-3m), ω-Zr (space group P6/mmm; LDA puts this form 15 meV per atom lower than hcp Zr) and α-Ga (space group Cmce).", "Magnetism: no moments. No lower state came from starting with parallel or opposed spins.", "Band gap (LDA): none, so it is a metal. The density of states at the Fermi level, averaged over about 0.1 eV, is 0.67 per eV per atom."]}, "run_times": {"this_calculation": ["LDA single point, 12 runs: from 2 s (4 atoms, 8×8×8 k-mesh, light settings) to 5 s (8 atoms, 256 k-points, spin-polarised, light settings) on 4 vCPUs (AMD EPYC), summing to 43 s.", "LDA relaxation, 2 runs (4 atoms): 3 s (9×9×9 k-mesh, 4 steps) and 4 s (15×15×15 k-mesh, 2 steps) on 4 vCPUs (AMD EPYC).", "LDA single point with band energies (4 atoms, 9×9×9 k-mesh, bands at 132 k-points): 4 s on 4 vCPUs (AMD EPYC).", "Together these used 3.6 vCPU-minutes."]}}